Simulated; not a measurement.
{"formula": "Na3CrSiO4(CO3)", "space_group": "P2_1/m", "property": "Bader charges", "method": {"name": "r²SCAN+U (U = 1 eV on Cr), with Bader's analysis of the density", "program": "our DFT code", "known_error": "In our tests on over 100 crystals, our DFT code's and VASP's mean charges of an element differed by 0.01 e in the median, and by about 0.3 e at most, in perchlorates, where our DFT code's match a calculation with all the electrons."}, "notes": ["Sites are numbered by element in the order of the structure's list, and are given only where an element's atoms differ by 0.05 e or more.", "A Bader charge is not an oxidation state: in a salt it's usually smaller, and in an alloy it also counts how the atoms share the space.", "Our own script averages the atoms' charges, and gives any maximum of the density on a bond between two like atoms of a non-metal or metalloid to those atoms.", "The remaining notes are on the crystal's structure and ground state.", "In our tests on oxides, the gap in r²SCAN with a U missed measured ones by 0.5 eV on average, and was about as often too wide as too narrow.", "r²SCAN+U can choose the wrong magnetic order, or give one to a crystal that really has none."], "values": {"mean_charges_e": {"Na": 0.89, "Cr": 1.91, "Si": 3.31, "C": 2.34, "O": -1.46}, "charges_of_unlike_sites_e": {"O1": -1.55, "O2": -1.31, "O3": -1.56, "O4": -1.37, "O5": -1.3, "O6": -1.57}, "mean_basin_volumes_Å3": {"Na": 8.4, "Cr": 8.1, "Si": 2.8, "C": 3.5, "O": 15.6}}, "structure": {"cell": {"a": 5.162, "b": 6.544, "c": 8.801, "beta": 91.79}, "sites": [["Na", "2e", 0.2227, 0.25, 0.0886], ["Na", "4f", 0.2614, 0.5156, 0.7213], ["Cr", "2e", 0.7853, 0.25, 0.6602], ["Si", "2e", 0.2827, 0.25, 0.4214], ["C", "2e", 0.7132, 0.25, 0.9391], ["O", "2e", 0.1244, 0.25, 0.5771], ["O", "2e", 0.5181, 0.25, 0.8428], ["O", "2e", 0.5937, 0.25, 0.466], ["O", "2e", 0.6843, 0.25, 0.0817], ["O", "2e", 0.9408, 0.25, 0.8813], ["O", "4f", 0.2161, 0.0525, 0.3133]], "relaxed_in": "r²SCAN+U (U = 1 eV on Cr)", "starting_structure": "a calculated one from the Materials Project"}, "ground_state": {"method": "r²SCAN+U", "program": "our DFT code", "energy_above_hull_meV_per_atom": 16, "magnetic_order": "antiferromagnetic"}, "run_times": {"this_property": ["Our DFT code, r²SCAN+U single point with Bader charges (52 atoms, 72 k-points, spin-polarised): 1.8 min on 16 vCPUs (Intel Xeon)."]}}